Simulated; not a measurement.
{"material": "monolayer ZrS₂ on Mo(111)", "family": "contacts to monolayer semiconductors", "design": {"channel": "ZrS2", "contact": "Mo", "face": "(111)"}, "system": "monolayer ZrS₂ on Mo(111)", "channel": "ZrS₂", "contact": "Mo", "contact_structure": "bcc", "contact_face": "(111)", "method": "One unstrained sheet on a slab of the contact, relaxed in r²SCAN+rVV10 by our DFT code, with 0.1 eV of Gaussian smearing, from a structure that the learned potential PET-MAD had chosen and relaxed. The free sheet's HSE06 band edges, with spin–orbit shifts from r²SCAN in VASP, are placed by the electrostatic potential at the sheet's innermost atoms. The values are the cells' weighted mean.", "check_against_measurements": {"summary": "Against published spectra of 18 monolayers on clean conductors (such as those of Bruix et al.), hole barriers were 0.20 eV off (root mean square, and 0.64 at worst), and the change from one channel to another 0.13 eV off, while three monolayer transistors' electron barriers (Xing et al. and Liu et al.) were 0.16 to 0.63 eV under the calculated ones. The change from one contact to another is much less sure: in those spectra it was 0.23 eV off, no better than predicting no change (0.20), and in devices, mostly of thicker flakes that were calculated as one sheet, it was 0.34 eV off against 0.42, a gain that rests on one laboratory's series, with only 5 of 14 large calculated changes measured at half their size or more. One more measured contact gave no result, as its relaxation didn't settle. A later comparison, with one spectrum each of MoSSe, WSSe, PtTe₂, phosphorene, arsenene and PbI₂ (such as that of Sakano et al.), was worse: their hole barriers were 0.38 eV off (0.73 for phosphorene), and a change of channel 0.41 eV, against 0.73 for predicting none. Beyond those, only the dichalcogenides of Mo and W, PtSe₂, InSe and GaSe were compared. The other properties, the metallic compounds and most of the other contacts weren't.", "properties": {"electron barrier": {"bar": "missed, with an error of 0.23 eV in a change of contact in spectra, against 0.20 for predicting no change, though it met the bar in devices and, over all the spectra, for a change of channel", "least_change_taken_as_resolved": "0.45 eV"}, "hole barrier": {"bar": "missed, with an error of 0.23 eV in a change of contact in spectra, against 0.20 for predicting no change, though it met the bar in devices and, over all the spectra, for a change of channel", "least_change_taken_as_resolved": "0.45 eV"}}, "failed": {"a barrier's change between two contacts, against spectra": "an error in a change of 0.23 eV, against a bar of 0.40 and 0.20 for predicting no change, though it beat that against devices"}}, "limits": "This is an ideal, clean and static contact to an undoped sheet, unlike a metal that is evaporated straight onto one. The free sheet's edges are moved rigidly, which leaves out the contact's screening of the gap and the mixing of their states. Barriers read from transistors can be far lower. Only pure Fe, Co and Ni have spin, and no charge density wave is looked for, though a contact's free top layer can relax into one. The sheet can shift one thin slab's work function by up to about 0.3 eV.", "caution": "Some of these results are doubtful; see the notes after them.", "definitions": "The electron barrier is the sheet's conduction edge less the Fermi level, and the hole barrier the Fermi level less its valence edge. The spacing is between the two facing planes of atoms. The work of separation parts the two without letting either relax.", "free_sheet": {"structure": "1T", "lattice_A": [3.678, 3.678], "ionisation_energy_eV": 7.059, "electron_affinity_eV": 5.073}, "values": {"electron_barrier_eV": 0.535, "hole_barrier_eV": 1.451, "work_function_of_slab_underside_eV": 4.033, "vacuum_level_change_on_adding_sheet_eV": 1.192, "rigid_work_of_separation_J_per_m2": 2.465, "spacing_between_outer_planes_A": 1.628}, "cells": [{"contact_thickness": "9 planes", "contact_strains": [-0.0057, -0.0057], "area_A2": 152.31, "weight": 0.5, "values": {"electron_barrier_eV": 0.54, "hole_barrier_eV": 1.446, "work_function_of_slab_underside_eV": 3.972, "vacuum_level_change_on_adding_sheet_eV": 1.247, "rigid_work_of_separation_J_per_m2": 2.504, "spacing_between_outer_planes_A": 1.622}, "largest_force_eV_per_A": 0.032, "structure_from_learned_potential": {"cell_A": [[-3.678, 12.741, 0.0], [-9.195, -9.556, 0.0], [0.0, 0.0, 25.879]], "symbols": ["Zr", "S", "S", "Zr", "S", "S", "Zr", "S", "S", "Zr", "S", "S", "Zr", "S", "S", "Zr", "S", "S", "Zr", "S", "S", "Zr", "S", "S", "Zr", "S", "S", "Zr", "S", "S", "Zr", "S", "S", "Zr", "S", "S", "Zr", "S", "S", "Mo", "Mo", "Mo", "Mo", "Mo", "Mo", "Mo", "Mo", "Mo", "Mo", "Mo", "Mo", "Mo", "Mo", "Mo", "Mo", "Mo", "Mo", "Mo", "Mo", "Mo", "Mo", "Mo", "Mo", "Mo", "Mo", "Mo", "Mo", "Mo", "Mo", "Mo", "Mo", "Mo", "Mo", "Mo", "Mo", "Mo", "Mo", "Mo", "Mo", "Mo", "Mo", "Mo", "Mo", "Mo", "Mo", "Mo", "Mo", "Mo", "Mo", "Mo", "Mo", "Mo", "Mo", "Mo", "Mo", "Mo", "Mo", "Mo", "Mo", "Mo", "Mo", "Mo", "Mo", "Mo", "Mo", "Mo", "Mo", "Mo", "Mo", "Mo", "Mo", "Mo", "Mo", "Mo", "Mo", "Mo", "Mo", "Mo", "Mo", "Mo"], "positions_A": [[-20.189, -3.196, 17.121], [-20.232, -1.212, 18.877], [-18.459, -1.743, 15.676], [-22.107, -0.041, 17.66], [-22.198, 2.206, 18.879], [-20.226, 1.062, 16.233], [-23.941, 3.163, 17.124], [-23.918, 5.384, 18.448], [-21.926, 4.033, 15.859], [-18.329, -0.01, 17.66], [-18.253, 2.198, 18.874], [-16.804, 1.044, 15.854], [-20.246, 3.244, 17.664], [-20.152, 5.58, 18.515], [-18.688, 3.99, 15.668], [-22.056, 6.341, 16.988], [-21.981, 8.48, 18.4], [-20.268, 7.274, 15.331], [-16.557, 3.232, 17.112], [-16.581, 5.396, 18.388], [-14.856, 4.036, 15.358], [-18.304, 6.391, 16.779], [-18.387, 8.488, 18.226], [-16.385, 7.504, 15.327], [-20.246, 9.48, 16.804], [-20.03, 11.486, 18.526], [-18.51, 10.732, 15.336], [-12.88, 3.194, 16.999], [-12.928, 5.274, 18.45], [-11.147, 4.486, 15.359], [-14.689, 6.398, 16.979], [-14.976, 8.422, 18.522], [-12.756, 7.67, 15.853], [-16.604, 9.619, 16.809], [-16.606, 11.619, 18.407], [-14.346, 10.5, 15.679], [-18.42, 12.754, 16.992], [-18.33, 14.846, 18.451], [-16.299, 13.779, 15.366], [-2.547, 8.629, 13.991], [-5.519, 5.313, 14.133], [-1.279, 4.213, 13.919], [-8.582, 2.191, 13.923], [-4.123, 1.079, 13.998], [0.003, -0.0, 13.985], [-7.357, -2.121, 13.849], [-6.685, 9.522, 13.917], [-9.874, 6.224, 13.995], [-11.005, 1.425, 13.118], [-4.855, 7.756, 13.064], [-9.823, -2.812, 13.18], [-7.969, 4.664, 13.063], [-3.733, 3.51, 13.068], [-8.599, -7.059, 13.117], [-6.721, 0.357, 13.181], [-2.46, -0.734, 13.118], [-5.527, -3.914, 13.18], [-10.421, 3.893, 12.25], [-4.291, 10.264, 12.25], [-9.195, -0.354, 12.25], [-7.356, 7.078, 12.25], [-3.065, 6.017, 12.25], [-7.969, -4.601, 12.25], [-6.13, 2.831, 12.25], [-1.839, 1.77, 12.25], [-4.904, -1.416, 12.25], [-6.13, -6.371, 11.326], [-9.195, -9.556, 11.326], [-8.582, 2.124, 11.326], [-3.065, -3.185, 11.326], [-2.452, 8.494, 11.326], [-7.356, -2.124, 11.326], [-5.517, 5.309, 11.326], [-1.226, 4.247, 11.326], [-4.291, 1.062, 11.326], [-5.517, -3.893, 10.406], [-8.582, -7.078, 10.406], [-7.969, 4.601, 10.406], [-2.452, -0.708, 10.406], [-11.034, 1.416, 10.406], [-6.743, 0.354, 10.406], [-4.904, 7.786, 10.406], [-9.808, -2.831, 10.406], [-3.678, 3.539, 10.406], [-4.904, -1.416, 9.491], [-7.969, -4.601, 9.491], [-7.356, 7.078, 9.491], [-1.839, 1.77, 9.491], [-10.421, 3.893, 9.491], [-6.13, 2.831, 9.491], [-4.291, 10.264, 9.491], [-9.195, -0.354, 9.491], [-3.065, 6.017, 9.491], [-4.291, 1.062, 8.476], [-7.356, -2.124, 8.476], [-3.065, -3.185, 8.476], [-1.226, 4.247, 8.476], [-6.13, -6.371, 8.476], [-5.517, 5.309, 8.476], [0.0, 0.0, 8.476], [-8.582, 2.124, 8.476], [-2.452, 8.494, 8.476], [-3.678, 3.539, 7.718], [-6.743, 0.354, 7.718], [-2.452, -0.708, 7.718], [-9.808, -2.831, 7.718], [-5.517, -3.893, 7.718], [-4.904, 7.786, 7.718], [-8.582, -7.078, 7.718], [-7.969, 4.601, 7.718], [-11.034, 1.416, 7.718], [-3.065, 6.017, 7.0], [-6.13, 2.831, 7.0], [-1.839, 1.77, 7.0], [-9.195, -0.354, 7.0], [-4.904, -1.416, 7.0], [-4.291, 10.264, 7.0], [-7.969, -4.601, 7.0], [-7.356, 7.078, 7.0], [-10.421, 3.893, 7.0]]}, "structure_after_dft": {"cell_A": [[-3.678, 12.741, 0.0], [-9.195, -9.556, 0.0], [0.0, 0.0, 25.879]], "symbols": ["Zr", "S", "S", "Zr", "S", "S", "Zr", "S", "S", "Zr", "S", "S", "Zr", "S", "S", "Zr", "S", "S", "Zr", "S", "S", "Zr", "S", "S", "Zr", "S", "S", "Zr", "S", "S", "Zr", "S", "S", "Zr", "S", "S", "Zr", "S", "S", "Mo", "Mo", "Mo", "Mo", "Mo", "Mo", "Mo", "Mo", "Mo", "Mo", "Mo", "Mo", "Mo", "Mo", "Mo", "Mo", "Mo", "Mo", "Mo", "Mo", "Mo", "Mo", "Mo", "Mo", "Mo", "Mo", "Mo", "Mo", "Mo", "Mo", "Mo", "Mo", "Mo", "Mo", "Mo", "Mo", "Mo", "Mo", "Mo", "Mo", "Mo", "Mo", "Mo", "Mo", "Mo", "Mo", "Mo", "Mo", "Mo", "Mo", "Mo", "Mo", "Mo", "Mo", "Mo", "Mo", "Mo", "Mo", "Mo", "Mo", "Mo", "Mo", "Mo", "Mo", "Mo", "Mo", "Mo", "Mo", "Mo", "Mo", "Mo", "Mo", "Mo", "Mo", "Mo", "Mo", "Mo", "Mo", "Mo", "Mo", "Mo"], "positions_A": [[-20.174, -3.229, 17.111], [-20.258, -1.221, 18.856], [-18.482, -1.746, 15.688], [-22.139, -0.025, 17.66], [-22.195, 2.223, 18.856], [-20.235, 1.058, 16.242], [-23.978, 3.154, 17.111], [-23.92, 5.383, 18.423], [-21.938, 4.043, 15.885], [-18.342, -0.047, 17.659], [-18.245, 2.181, 18.853], [-16.798, 1.042, 15.886], [-20.22, 3.251, 17.656], [-20.119, 5.578, 18.525], [-18.678, 3.977, 15.682], [-21.994, 6.349, 17.038], [-21.978, 8.5, 18.392], [-20.28, 7.187, 15.305], [-16.547, 3.256, 17.106], [-16.61, 5.384, 18.39], [-14.85, 4.047, 15.349], [-18.272, 6.443, 16.703], [-18.394, 8.489, 18.189], [-16.312, 7.52, 15.305], [-20.226, 9.416, 16.713], [-20.054, 11.447, 18.529], [-18.584, 10.78, 15.306], [-12.877, 3.184, 17.005], [-12.936, 5.261, 18.426], [-11.143, 4.47, 15.348], [-14.738, 6.44, 17.038], [-15.006, 8.453, 18.53], [-12.77, 7.649, 15.888], [-16.679, 9.62, 16.714], [-16.596, 11.594, 18.394], [-14.344, 10.504, 15.688], [-18.447, 12.684, 17.038], [-18.324, 14.834, 18.423], [-16.308, 13.783, 15.348], [-2.556, 8.619, 13.994], [-5.519, 5.309, 14.185], [-1.258, 4.251, 13.952], [-8.563, 2.148, 13.953], [-4.13, 1.087, 13.996], [-0.001, -0.001, 13.969], [-7.356, -2.123, 13.885], [-6.732, 9.525, 13.953], [-9.865, 6.219, 13.994], [-11.006, 1.419, 13.133], [-4.831, 7.775, 13.099], [-9.826, -2.835, 13.182], [-7.996, 4.669, 13.097], [-3.725, 3.482, 13.099], [-8.6, -7.056, 13.133], [-6.738, 0.37, 13.181], [-2.463, -0.735, 13.132], [-5.506, -3.906, 13.181], [-10.421, 3.893, 12.232], [-4.291, 10.264, 12.232], [-9.195, -0.354, 12.232], [-7.356, 7.078, 12.232], [-3.065, 6.017, 12.232], [-7.969, -4.601, 12.232], [-6.13, 2.831, 12.232], [-1.839, 1.77, 12.232], [-4.904, -1.416, 12.232], [-6.13, -6.371, 11.335], [-9.195, -9.556, 11.335], [-8.582, 2.124, 11.335], [-3.065, -3.185, 11.335], [-2.452, 8.494, 11.335], [-7.356, -2.124, 11.335], [-5.517, 5.309, 11.335], [-1.226, 4.247, 11.335], [-4.291, 1.062, 11.335], [-5.517, -3.893, 10.374], [-8.582, -7.078, 10.374], [-7.969, 4.601, 10.374], [-2.452, -0.708, 10.374], [-11.034, 1.416, 10.374], [-6.743, 0.354, 10.374], [-4.904, 7.786, 10.374], [-9.808, -2.831, 10.374], [-3.678, 3.539, 10.374], [-4.904, -1.416, 9.488], [-7.969, -4.601, 9.488], [-7.356, 7.078, 9.488], [-1.839, 1.77, 9.488], [-10.421, 3.893, 9.488], [-6.13, 2.831, 9.488], [-4.291, 10.264, 9.488], [-9.195, -0.354, 9.488], [-3.065, 6.017, 9.488], [-4.291, 1.062, 8.469], [-7.356, -2.124, 8.469], [-3.065, -3.185, 8.469], [-1.226, 4.247, 8.469], [-6.13, -6.371, 8.469], [-5.517, 5.309, 8.469], [0.0, 0.0, 8.469], [-8.582, 2.124, 8.469], [-2.452, 8.494, 8.469], [-3.678, 3.539, 7.741], [-6.743, 0.354, 7.741], [-2.452, -0.708, 7.741], [-9.808, -2.831, 7.741], [-5.517, -3.893, 7.741], [-4.904, 7.786, 7.741], [-8.582, -7.078, 7.741], [-7.969, 4.601, 7.741], [-11.034, 1.416, 7.741], [-3.065, 6.017, 7.006], [-6.13, 2.831, 7.006], [-1.839, 1.77, 7.006], [-9.195, -0.354, 7.006], [-4.904, -1.416, 7.006], [-4.291, 10.264, 7.006], [-7.969, -4.601, 7.006], [-7.356, 7.078, 7.006], [-10.421, 3.893, 7.006]]}}, {"contact_thickness": "10 planes", "contact_strains": [-0.0057, -0.0057], "area_A2": 152.31, "weight": 0.5, "values": {"electron_barrier_eV": 0.529, "hole_barrier_eV": 1.457, "work_function_of_slab_underside_eV": 4.094, "vacuum_level_change_on_adding_sheet_eV": 1.138, "rigid_work_of_separation_J_per_m2": 2.426, "spacing_between_outer_planes_A": 1.633}, "largest_force_eV_per_A": 0.01, "structure_from_learned_potential": {"cell_A": [[-3.678, 12.741, 0.0], [-9.195, -9.556, 0.0], [0.0, 0.0, 26.789]], "symbols": ["Zr", "S", "S", "Zr", "S", "S", "Zr", "S", "S", "Zr", "S", "S", "Zr", "S", "S", "Zr", "S", "S", "Zr", "S", "S", "Zr", "S", "S", "Zr", "S", "S", "Zr", "S", "S", "Zr", "S", "S", "Zr", "S", "S", "Zr", "S", "S", "Mo", "Mo", "Mo", "Mo", "Mo", "Mo", "Mo", "Mo", "Mo", "Mo", "Mo", "Mo", "Mo", "Mo", "Mo", "Mo", "Mo", "Mo", "Mo", "Mo", "Mo", "Mo", "Mo", "Mo", "Mo", "Mo", "Mo", "Mo", "Mo", "Mo", "Mo", "Mo", "Mo", "Mo", "Mo", "Mo", "Mo", "Mo", "Mo", "Mo", "Mo", "Mo", "Mo", "Mo", "Mo", "Mo", "Mo", "Mo", "Mo", "Mo", "Mo", "Mo", "Mo", "Mo", "Mo", "Mo", "Mo", "Mo", "Mo", "Mo", "Mo", "Mo", "Mo", "Mo", "Mo", "Mo", "Mo", "Mo", "Mo", "Mo", "Mo", "Mo", "Mo", "Mo", "Mo", "Mo", "Mo", "Mo", "Mo", "Mo", "Mo", "Mo", "Mo", "Mo", "Mo", "Mo", "Mo", "Mo", "Mo", "Mo"], "positions_A": [[-11.089, 4.303, 17.715], [-11.091, 6.304, 19.319], [-8.836, 5.192, 16.593], [-12.902, 7.441, 17.912], [-12.813, 9.531, 19.375], [-10.794, 8.468, 16.29], [-14.718, 10.658, 18.04], [-14.748, 12.824, 19.318], [-13.019, 11.474, 16.285], [-9.23, 7.41, 18.043], [-9.208, 9.629, 19.369], [-7.225, 8.287, 16.765], [-11.043, 10.626, 17.92], [-11.092, 12.703, 19.376], [-9.309, 11.915, 16.281], [-12.858, 13.824, 17.907], [-13.14, 15.855, 19.438], [-10.925, 15.089, 16.766], [-7.35, 10.592, 17.906], [-7.272, 12.727, 19.318], [-5.557, 11.519, 16.248], [-9.161, 13.791, 18.043], [-9.202, 15.779, 19.789], [-7.431, 15.237, 16.594], [-11.077, 16.946, 18.566], [-11.164, 19.192, 19.788], [-9.198, 18.048, 17.14], [-3.602, 10.637, 17.714], [-3.678, 12.74, 19.144], [-1.68, 11.732, 16.245], [-5.538, 13.728, 17.72], [-5.324, 15.734, 19.441], [-3.802, 14.978, 16.249], [-7.299, 16.976, 18.564], [-7.228, 19.183, 19.786], [-5.764, 18.037, 16.765], [-9.214, 20.232, 18.563], [-9.129, 22.562, 19.436], [-7.644, 20.983, 16.589], [-2.293, 8.504, 14.889], [-5.516, 5.311, 14.748], [-1.173, 4.212, 14.816], [-8.637, 2.094, 14.817], [-4.36, 0.924, 14.888], [-0.002, 0.0, 15.031], [-7.356, -2.125, 14.886], [-6.739, 9.62, 14.82], [-9.894, 6.503, 14.883], [-11.087, 1.386, 13.97], [-4.884, 7.793, 14.077], [-9.815, -2.855, 14.015], [-7.984, 4.616, 14.077], [-3.684, 3.52, 14.076], [-8.533, -7.107, 13.971], [-6.761, 0.371, 14.015], [-2.454, -0.646, 13.97], [-5.492, -3.883, 14.015], [-10.421, 3.893, 13.16], [-4.291, 10.264, 13.16], [-9.195, -0.354, 13.16], [-7.356, 7.078, 13.16], [-3.065, 6.017, 13.16], [-7.969, -4.601, 13.16], [-6.13, 2.831, 13.16], [-1.839, 1.77, 13.16], [-4.904, -1.416, 13.16], [-6.13, -6.371, 12.263], [-9.195, -9.556, 12.263], [-8.582, 2.124, 12.263], [-3.065, -3.185, 12.263], [-2.452, 8.494, 12.263], [-7.356, -2.124, 12.263], [-5.517, 5.309, 12.263], [-1.226, 4.247, 12.263], [-4.291, 1.062, 12.263], [-5.517, -3.893, 11.306], [-8.582, -7.078, 11.306], [-7.969, 4.601, 11.306], [-2.452, -0.708, 11.306], [-11.034, 1.416, 11.306], [-6.743, 0.354, 11.306], [-4.904, 7.786, 11.306], [-9.808, -2.831, 11.306], [-3.678, 3.539, 11.306], [-4.904, -1.416, 10.408], [-7.969, -4.601, 10.408], [-7.356, 7.078, 10.408], [-1.839, 1.77, 10.408], [-10.421, 3.893, 10.408], [-6.13, 2.831, 10.408], [-4.291, 10.264, 10.408], [-9.195, -0.354, 10.408], [-3.065, 6.017, 10.408], [-4.291, 1.062, 9.468], [-7.356, -2.124, 9.468], [-3.065, -3.185, 9.468], [-1.226, 4.247, 9.468], [-6.13, -6.371, 9.468], [-5.517, 5.309, 9.468], [0.0, 0.0, 9.468], [-8.582, 2.124, 9.468], [-2.452, 8.494, 9.468], [-3.678, 3.539, 8.463], [-6.743, 0.354, 8.463], [-2.452, -0.708, 8.463], [-9.808, -2.831, 8.463], [-5.517, -3.893, 8.463], [-4.904, 7.786, 8.463], [-8.582, -7.078, 8.463], [-7.969, 4.601, 8.463], [-11.034, 1.416, 8.463], [-3.065, 6.017, 7.714], [-6.13, 2.831, 7.714], [-1.839, 1.77, 7.714], [-9.195, -0.354, 7.714], [-4.904, -1.416, 7.714], [-4.291, 10.264, 7.714], [-7.969, -4.601, 7.714], [-7.356, 7.078, 7.714], [-10.421, 3.893, 7.714], [-2.452, 8.494, 7.0], [-5.517, 5.309, 7.0], [-1.226, 4.247, 7.0], [-8.582, 2.124, 7.0], [-4.291, 1.062, 7.0], [0.0, 0.0, 7.0], [-7.356, -2.124, 7.0], [-3.065, -3.185, 7.0], [-6.13, -6.371, 7.0]]}, "structure_after_dft": {"cell_A": [[-3.678, 12.741, 0.0], [-9.195, -9.556, 0.0], [0.0, 0.0, 26.789]], "symbols": ["Zr", "S", "S", "Zr", "S", "S", "Zr", "S", "S", "Zr", "S", "S", "Zr", "S", "S", "Zr", "S", "S", "Zr", "S", "S", "Zr", "S", "S", "Zr", "S", "S", "Zr", "S", "S", "Zr", "S", "S", "Zr", "S", "S", "Zr", "S", "S", "Mo", "Mo", "Mo", "Mo", "Mo", "Mo", "Mo", "Mo", "Mo", "Mo", "Mo", "Mo", "Mo", "Mo", "Mo", "Mo", "Mo", "Mo", "Mo", "Mo", "Mo", "Mo", "Mo", "Mo", "Mo", "Mo", "Mo", "Mo", "Mo", "Mo", "Mo", "Mo", "Mo", "Mo", "Mo", "Mo", "Mo", "Mo", "Mo", "Mo", "Mo", "Mo", "Mo", "Mo", "Mo", "Mo", "Mo", "Mo", "Mo", "Mo", "Mo", "Mo", "Mo", "Mo", "Mo", "Mo", "Mo", "Mo", "Mo", "Mo", "Mo", "Mo", "Mo", "Mo", "Mo", "Mo", "Mo", "Mo", "Mo", "Mo", "Mo", "Mo", "Mo", "Mo", "Mo", "Mo", "Mo", "Mo", "Mo", "Mo", "Mo", "Mo", "Mo", "Mo", "Mo", "Mo", "Mo", "Mo", "Mo", "Mo"], "positions_A": [[-11.157, 4.31, 17.635], [-11.082, 6.292, 19.301], [-8.838, 5.188, 16.589], [-12.928, 7.385, 17.942], [-12.808, 9.531, 19.329], [-10.807, 8.47, 16.255], [-14.715, 10.686, 18.001], [-14.76, 12.815, 19.3], [-13.007, 11.492, 16.255], [-9.259, 7.396, 18.005], [-9.212, 9.626, 19.33], [-7.234, 8.295, 16.775], [-11.037, 10.617, 17.918], [-11.092, 12.692, 19.331], [-9.291, 11.887, 16.257], [-12.89, 13.869, 17.942], [-13.158, 15.884, 19.428], [-10.928, 15.07, 16.777], [-7.292, 10.594, 17.944], [-7.269, 12.74, 19.302], [-5.563, 11.439, 16.217], [-9.137, 13.766, 18.006], [-9.217, 15.768, 19.756], [-7.435, 15.234, 16.59], [-11.092, 16.961, 18.549], [-11.163, 19.206, 19.754], [-9.199, 18.046, 17.136], [-3.563, 10.686, 17.633], [-3.68, 12.738, 19.111], [-1.612, 11.761, 16.217], [-5.515, 13.665, 17.635], [-5.344, 15.701, 19.428], [-3.866, 15.02, 16.217], [-7.309, 16.952, 18.549], [-7.213, 19.173, 19.753], [-5.756, 18.037, 16.776], [-9.193, 20.232, 18.546], [-9.091, 22.558, 19.427], [-7.642, 20.981, 16.585], [-2.295, 8.516, 14.882], [-5.517, 5.309, 14.777], [-1.214, 4.213, 14.838], [-8.618, 2.13, 14.837], [-4.351, 0.915, 14.881], [-0.001, -0.0, 15.108], [-7.356, -2.124, 14.856], [-6.72, 9.582, 14.838], [-9.906, 6.494, 14.882], [-11.086, 1.36, 13.992], [-4.9, 7.799, 14.068], [-9.82, -2.862, 14.028], [-7.982, 4.599, 14.068], [-3.67, 3.529, 14.068], [-8.508, -7.095, 13.993], [-6.764, 0.379, 14.028], [-2.475, -0.636, 13.992], [-5.485, -3.889, 14.028], [-10.421, 3.893, 13.142], [-4.291, 10.264, 13.142], [-9.195, -0.354, 13.142], [-7.356, 7.078, 13.142], [-3.065, 6.017, 13.142], [-7.969, -4.601, 13.142], [-6.13, 2.831, 13.142], [-1.839, 1.77, 13.142], [-4.904, -1.416, 13.142], [-6.13, -6.371, 12.237], [-9.195, -9.556, 12.237], [-8.582, 2.124, 12.237], [-3.065, -3.185, 12.237], [-2.452, 8.494, 12.237], [-7.356, -2.124, 12.237], [-5.517, 5.309, 12.237], [-1.226, 4.247, 12.237], [-4.291, 1.062, 12.237], [-5.517, -3.893, 11.332], [-8.582, -7.078, 11.332], [-7.969, 4.601, 11.332], [-2.452, -0.708, 11.332], [-11.034, 1.416, 11.332], [-6.743, 0.354, 11.332], [-4.904, 7.786, 11.332], [-9.808, -2.831, 11.332], [-3.678, 3.539, 11.332], [-4.904, -1.416, 10.39], [-7.969, -4.601, 10.39], [-7.356, 7.078, 10.39], [-1.839, 1.77, 10.39], [-10.421, 3.893, 10.39], [-6.13, 2.831, 10.39], [-4.291, 10.264, 10.39], [-9.195, -0.354, 10.39], [-3.065, 6.017, 10.39], [-4.291, 1.062, 9.491], [-7.356, -2.124, 9.491], [-3.065, -3.185, 9.491], [-1.226, 4.247, 9.491], [-6.13, -6.371, 9.491], [-5.517, 5.309, 9.491], [0.0, 0.0, 9.491], [-8.582, 2.124, 9.491], [-2.452, 8.494, 9.491], [-3.678, 3.539, 8.496], [-6.743, 0.354, 8.496], [-2.452, -0.708, 8.496], [-9.808, -2.831, 8.496], [-5.517, -3.893, 8.496], [-4.904, 7.786, 8.496], [-8.582, -7.078, 8.496], [-7.969, 4.601, 8.496], [-11.034, 1.416, 8.496], [-3.065, 6.017, 7.742], [-6.13, 2.831, 7.742], [-1.839, 1.77, 7.742], [-9.195, -0.354, 7.742], [-4.904, -1.416, 7.742], [-4.291, 10.264, 7.742], [-7.969, -4.601, 7.742], [-7.356, 7.078, 7.742], [-10.421, 3.893, 7.742], [-2.452, 8.494, 7.014], [-5.517, 5.309, 7.014], [-1.226, 4.247, 7.014], [-8.582, 2.124, 7.014], [-4.291, 1.062, 7.014], [0.0, 0.0, 7.014], [-7.356, -2.124, 7.014], [-3.065, -3.185, 7.014], [-6.13, -6.371, 7.014]]}}], "notes_on_the_results": {"notes": ["in the first cell, the atoms of the sheet's lowest plane lie from 1.32 to 2.25 Å over the contact's top plane, and the barriers are means over places that differ by up to 0.46 eV", "in the second cell, the atoms of the sheet's lowest plane lie from 1.34 to 2.26 Å over the contact's top plane, and the barriers are means over places that differ by up to 0.41 eV", "a bond in the sheet has changed by over 10%, so the barriers only say where the free sheet's edges would lie"]}, "run_times": ["starting structure from the learned potential PET-MAD, 2 runs (120 to 129 atoms): 64 to 78 s each on 16 vCPUs (Intel Xeon).", "r²SCAN+rVV10 relaxation in our DFT code, 2 runs (120 to 129 atoms): 426 to 1,120 s each on 60 vCPUs (AMD EPYC, Intel Xeon).", "r²SCAN+rVV10 single point in our DFT code, 2 runs (120 to 129 atoms): 248 to 320 s each on 60 vCPUs (AMD EPYC).", "r²SCAN+rVV10 single points on the whole and its two parts in our DFT code, 2 runs (120 to 129 atoms): 255 to 343 s each on 60 vCPUs (AMD EPYC, Intel Xeon)."]}